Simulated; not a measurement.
{"formula": "Sr2Bi2O2Te3", "space_group": "C2/m", "property": "lattice thermal conductivity", "of": {"temperature_K": 600}, "method": {"name": "the phonons' Boltzmann equation with three-phonon, four-phonon and isotope scattering, and wave-like tunnelling between branches, on forces from r²SCAN+rVV10", "program": "The DFT code, phono3py 4.13 and FourPhonon 1.3, with our own scripts for the force constants", "known_error": "In our test of r²SCAN near 300 K on 7 crystals with such strongly damped phonons, it was typically a factor of 1.4 from the measured value, and mostly too low."}, "notes": ["The crystal is taken as perfectly ordered, and any mixing of its elements on one kind of site, as in a solid solution, would usually lower the conductivity, and greatly if their masses differ widely.", "The conductivity is a mean over directions, for the perfect lattice as it is at 0 K, whether or not that survives to this temperature.", "The force constants were fitted to the forces in 158 randomly displaced supercells, with Born charges found by perturbation theory with r²SCAN.", "The strongest bonds set the cubic forces' share, which says little of a loosely held atom.", "The carriers' medians are weighted by the heat that each mode carries, and that of the free path needn't be the product of the other two. These medians follow whichever modes still carry the heat, so more scattering can raise them.", "The carriers' speed along a direction is only its part that way, and the figures that name no direction are of the mean.", "Branches are counted from the lowest at each wavevector.", "The phonons' mesh has 1,050 wavevectors, and a listed mode's share of the heat is that of all its equivalent wavevectors together. The modes nearest Γ also stand for the longer waves that the mesh misses, so their shares, and those of the lowest frequencies, depend on the mesh. The four-phonon rates are sampled at random, so the lifetime and share of a mode that is scattered mostly that way can be far off.", "Tunnelling between branches is in the conductivity, and is left out of the shares of the heat and of the medians.", "An element's sites are numbered in the order in which the structure lists them.", "Wavevectors q are in the reciprocal axes of the conventional cell.", "The vibrations are calculated without spin–orbit coupling, which can shift them with such heavy atoms.", "The remaining notes are on the crystal's structure and ground state.", "Without spin–orbit coupling, the gap in r²SCAN+rVV10 of a compound of Pb, Bi or Po can be far wider than the real one, as it is in PbTe and Bi₂Te₃.", "With spin–orbit coupling a gap in r²SCAN+rVV10 is usually too narrow, so it needn't be nearer the real one than the gap without."], "caution": "Some of these results are doubtful; see the notes after them.", "values": {"conductivity_W_per_m_K": 0.82, "conductivity_by_axis_W_per_m_K": {"a": 0.48, "b": 1.2, "c": 0.56}, "principal_conductivities_W_per_m_K": [0.44, 0.78, 1.2], "isotopically_pure_conductivity_W_per_m_K": 0.82, "conductivity_in_100_nm_grains_W_per_m_K": 0.73, "conductivity_by_axis_within_one_100_nm_grain_W_per_m_K": {"a": 0.42, "b": 1.1, "c": 0.49}, "frequency_below_which_heat_is_carried_in_100_nm_grains_cm-1": {"50%": 40, "90%": 138}, "percent_of_heat_by_the_lowest_three_branches_in_100_nm_grains": 58, "lattice_thermal_diffusivity_mm2_per_s": 0.56, "isochoric_heat_capacity_MJ_per_m3_K": 1.46, "heat_carriers": {"median_free_path_nm": 6.5, "median_speed_km_per_s": 1.5, "median_lifetime_ps": 4.5, "percent_of_heat_capacity_that_carries_half_the_heat": 2.0}, "heat_carriers_along_the_best_direction": {"median_speed_km_per_s": 1.2, "median_lifetime_ps": 3.2, "percent_of_heat_capacity_that_carries_half_the_heat": 2.5}, "heat_carriers_along_the_worst_direction": {"median_speed_km_per_s": 0.93, "median_lifetime_ps": 7.4, "percent_of_heat_capacity_that_carries_half_the_heat": 0.46}, "frequency_below_which_heat_is_carried_cm-1": {"50%": 35, "90%": 126}, "percent_of_heat_by_frequency_cm-1": {"0 to 50": 64, "50 to 100": 22, "100 to 150": 6, "150 to 200": 1, "200 to 250": 0, "250 to 300": 0, "300 to 350": 3, "over 350": 4}, "percent_of_heat_by_branch": {"1": 18, "2": 23, "3": 22, "4": 3, "5": 2, "6": 2, "7 to 27": 29}, "modes_that_carry_the_most_heat": [{"branch": 3, "at": "q = (0, 1/15, 0)", "equivalent_wavevectors": 2, "frequency_cm-1": 17, "speed_km_per_s": 3.2, "lifetime_ps": 27, "percent_of_heat": 2.4}, {"branch": 3, "at": "q = (1/5, 0, 0)", "equivalent_wavevectors": 2, "frequency_cm-1": 18, "speed_km_per_s": 3.4, "lifetime_ps": 19, "percent_of_heat": 1.8}, {"branch": 2, "at": "q = (1/5, 1/15, 0)", "equivalent_wavevectors": 4, "frequency_cm-1": 15, "speed_km_per_s": 1.9, "lifetime_ps": 34, "percent_of_heat": 1.8}, {"branch": 2, "at": "q = (1/5, 0, 0)", "equivalent_wavevectors": 2, "frequency_cm-1": 9, "speed_km_per_s": 1.6, "lifetime_ps": 67, "percent_of_heat": 1.6}, {"branch": 3, "at": "q = (1/5, 1/15, −1/7)", "equivalent_wavevectors": 4, "frequency_cm-1": 22, "speed_km_per_s": 2.7, "lifetime_ps": 13, "percent_of_heat": 1.4}, {"branch": 2, "at": "q = (0, 1/15, 1/7)", "equivalent_wavevectors": 4, "frequency_cm-1": 16, "speed_km_per_s": 2.0, "lifetime_ps": 21, "percent_of_heat": 1.2}, {"branch": 3, "at": "q = (1/5, 0, −1/7)", "equivalent_wavevectors": 2, "frequency_cm-1": 16, "speed_km_per_s": 3.0, "lifetime_ps": 16, "percent_of_heat": 1.2}, {"branch": 3, "at": "q = (0, 0, 1/7)", "equivalent_wavevectors": 2, "frequency_cm-1": 20, "speed_km_per_s": 3.3, "lifetime_ps": 12, "percent_of_heat": 1.1}], "heat_capacity_weighted_anharmonic_linewidth_percent_of_frequency": 4.5, "cubic_forces_at_classical_thermal_displacements_percent_of_harmonic": 29, "four_phonon_percent_of_heat_carrying_phonons_scattering": 19, "tunnelling_percent_of_conductivity": 18}, "structure": {"cell": {"a": 14.221, "b": 4.276, "c": 9.644, "beta": 121.12}, "sites": [["Sr", "4i", 0.1212, 0, 0.4098], ["Bi", "4i", 0.3101, 0, 0.8599], ["O", "4i", 0.3119, 0, 0.6419], ["Te", "2a", 0, 0, 0], ["Te", "4i", 0.3726, 0, 0.2793]], "relaxed_in": "r²SCAN+rVV10", "starting_structure": "a calculated one, made by putting other elements into a structure from the Materials Project or the Crystallography Open Database and relaxing it with the learned potential PET-OMat"}, "ground_state": {"method": "r²SCAN+rVV10", "program": "dft", "energy_above_hull_meV_per_atom": 0, "magnetic_order": "none"}, "notes_on_the_results": {"notes": ["The direction of the lowest principal value lies 22° from a.", "The conductivity would be 25% higher without four-phonon scattering, and 1% lower in the relaxation-time approximation.", "Our own correction for the longest sound waves, which phono3py's mesh samples poorly, gives 8% of the conductivity.", "The grains' walls are taken to scatter every phonon. The conductivity in grains includes 0.15 W/(m K) of tunnelling, which was calculated again with the walls' scattering added to the modes' widths. The values by axis within one grain include tunnelling.", "Tunnelling isn't calculated again for the mean values without four-phonon scattering and with one isotope of each element, but is held at 0.15 W/(m K).", "By the fitted force constants, the lowest optical mode at Γ is 50 cm⁻¹, with 70% of its kinetic energy on Te (38% on Te2 and 32% on Te1) and 26% on Sr; and the lowest mode of the waves that double the cell, at q = (1, 0, 1/2), is 21 cm⁻¹, moving the atoms mostly along b, with 44% of its kinetic energy on Te (30% on Te2 and 14% on Te1), 35% on Bi and 18% on Sr. Under 40 cm⁻¹ the fit can be off by tens of cm⁻¹, and can hide a weak instability. A mode can be low because its atoms are heavy, so these shares needn't show which atom is held most loosely.", "At 600 K its phonons are strongly damped. Heat then also shifts their frequencies, which is left out, and can change the value by a third or more.", "A separate calculation of its harmonic spectrum, by frozen waves, found no imaginary mode at its own wavevectors."]}, "run_times": {"this_property": ["Drawing of randomly displaced supercells: 1 s on 4 vCPUs (AMD EPYC).", "r²SCAN+rVV10 single point, 134 runs: from 9 s (36 atoms, 6 k-points) to 37 s (45 atoms, 18 k-points) on 16 vCPUs, summing to 31 min.", "r²SCAN+rVV10 single point, 28 runs (27 atoms): from 12 s (8 k-points) to 23 s (2×2×2 k-mesh) on 4 vCPUs (AMD EPYC), summing to 8.7 min.", "r²SCAN DFPT permittivity and Born charges with their ground state (9 atoms, 108 k-points, 240-point k-mesh for the density and further k-points of its own for the field's response): 2.6 min on 16 vCPUs (AMD EPYC).", "phono3py and FourPhonon, phonon Boltzmann transport with three-phonon scattering and randomly sampled four-phonon processes, after a fit of force constants to given forces (9 atoms, 1,050 three-phonon q-points): 4.7 min on 16 vCPUs (AMD EPYC).", "Together these used 11 vCPU-hours."]}}